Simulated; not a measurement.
{"formula": "Sr2Pd4AgSb3", "space_group": "P-4m2", "property": "optical response and colour of a metal", "method": {"name": "r²SCAN", "program": "dft", "known_error": "In our tests on 21 metals, its reflectance near 633 nm missed the measured one by 4 percentage points in the median, but by 19 to 28 in copper, TiN and AuAl₂, and in an earlier test by 38 in VN."}, "notes": ["The spectrum is that of independent particles, without local fields or spin–orbit coupling. The free electrons' damping isn't calculated, but taken as 0.1 eV. The transitions between bands are smeared by 0.1 eV, and their lifetimes, which would smooth peaks and dips, are left out.", "A reflectance is a flat surface's at normal incidence, and the colour is that of its mirror reflection in daylight. They and ε are means over polarisations. The film is free-standing and has that mean ε, and the sunlight is AM1.5G. The sphere is far smaller than the wavelength, and a value for a range is a mean over photon energy. The dip is the lowest clear local minimum from 390 to 750 nm, and its place is only rough.", "The lowest plasmon is taken as the first energy at which ε₁ rises through zero with an ε₂ under 2, or under 5 if that zero is sharp. The strongest peak of energy loss can lie far higher. Over 8 eV ε₁ often grazes zero, so the plasmon can be many eV wide, and another zero could have counted. Its energy hasn't been tested against measurement."], "structure": {"cell": {"a": 4.633, "c": 10.624}, "sites": [["Sr", "2g", 0, 0.5, 0.25], ["Pd", "1a", 0, 0, 0], ["Pd", "1b", 0.5, 0.5, 0], ["Pd", "2g", 0, 0.5, 0.6278], ["Ag", "1c", 0.5, 0.5, 0.5], ["Sb", "1d", 0, 0, 0.5], ["Sb", "2g", 0, 0.5, 0.8723]], "relaxed_in": "r²SCAN", "starting_structure": "a calculated one from the Alexandria database"}, "values": {"unscreened_plasma_energy_of_free_electrons_eV": 4.22, "least_unscreened_plasma_energy_over_polarisations_eV": 3.42, "polarisation_of_plasmon_and_onset": "across c", "lowest_plasmon_eV": 12.14, "interband_onset_eV": null, "reflectance_percent": {"450 nm": 40, "550 nm": 49, "633 nm": 52, "650 nm": 51}, "permittivity_at_633_nm": {"ε1": -3.3, "ε2": 12}, "dip_in_reflectance": {"wavelength_nm": 680, "reflectance_percent": 49}, "interband_ε2": {"0.5 eV": 39, "0.75 eV": 26, "1 eV": 22, "1.25 eV": 15, "1.5 eV": 14, "2 eV": 11, "3 eV": 8.3, "5 eV": 6.1}, "plasmonic_quality_−ε1/ε2_at_633_nm": 0.27, "colour_CIELAB": {"L*": 75, "a*": 4, "b*": 10, "C*": 11}, "sunlight_absorbed_by_an_opaque_piece_percent": 45, "daylight_through_a_10_nm_film_percent": 47, "width_of_hyperbolic_range_eV": 0.0, "absorption_of_a_small_sphere_in_water_um2_per_um3": {"400 to 700 nm": 27, "700 to 1350 nm": 9.4}, "mean_interband_ε2_from_800_to_2500_nm": 22}, "ground_state": {"method": "r²SCAN", "program": "dft", "energy_above_hull_meV_per_atom": 0, "magnetic_order": "none"}, "notes_on_the_results": {"notes": ["The free electrons' plasma energy is 4.22 eV (4.6 across c and 3.4 along c). The plasmon is given for light polarised across c, where the crystal conducts best. That polarisation's ε₁ first rises through zero at 1.71 eV, but with an ε₂ of 10 that is too damped to count as a plasmon. The lowest zero that is sharp, or has little loss, is the plasmon at 12.14 eV.", "Up to 8 eV, the mean ε₂ of the transitions between bands has a local peak of 10 at 2.8 eV. For light polarised across c, the ε₂ of the transitions between bands is already over 1 at 0.3 eV, the lowest energy that is looked at, so no onset is given. A clear window, in which it stays under 1 just above the plasmon, is looked for only where the plasmon lies under 5 eV.", "At 633 nm, by axis, ε is 0.75 + 12i across c and −11 + 13i along c. Depending on the polarisation, it reflects 44% across c and 68% along c, a contrast of 25 points by the unrounded values.", "The absorption of a small sphere of it in water has no strong, clear peak between 0.5 and 5 eV, but rises to 55 μm² per μm³ by 5 eV. The sphere's plasmon needs ε₁ near −3.5 and a small ε₂.", "From 2.25 eV to 2.94 eV, ε₁ is negative for one polarisation and positive for another, and that is the widest of several such stretches. But to count as hyperbolic it has to be larger in size than ε₂ in both, and no such range is 0.05 eV wide. Within that stretch it comes nearest at 2.60 eV, where ε is 5.2 + 8.7i across c and −2.5 + 4.1i along c."]}, "run_times": {"this_property": ["r²SCAN single point with independent-particle optics (10 atoms, 256 k-points, 128-point k-mesh for the optics, 176 bands, k·p interpolation between the k-points): 2.5 min on 4 vCPUs (AMD EPYC)."]}}